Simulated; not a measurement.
{"formula": "Sc2CoAs", "space_group": "P2_1/m", "property": "relaxed structure and formation energy", "method": {"name": "r²SCAN", "program": "dft", "known_error": "On magnetic metals in our tests, it missed measured formation enthalpies by 0.08 eV per atom and volumes by 2% on average. Its competing phases and elements may have used any of our builds. Put on one zero, their energies agreed within 0.13 meV per atom in nine of ten, but about one magnetic run in fifty ended in another state."}, "notes": ["A learned potential took the relaxation's first steps, and DFT finished it. No distortion of lower symmetry was looked for, except any that an order of spins or orbitals brings, so the crystal may be unstable against one.", "The hull is built from a list of measured and predicted phases of these elements, in the same method. Most of those were relaxed by a learned potential and then loosely by DFT, which in a few left the potential's cell as it was.", "In our tests the cohesive energies of 22 transition metals missed by 0.4 eV per atom on average, and a compound carries its elements' errors in proportion.", "The states at the Fermi level are averaged over about 0.1 eV.", "A label such as Sc1 counts that element's sites, in the structure's order.", "The formation energy is relative to hcp Sc (ferromagnetic in r²SCAN, unlike the real metal; the moments lower that metal by about 40 meV per Sc atom), ferromagnetic fcc Co (lower in r²SCAN than its usual form) and black As (not its usual form).", "Our list of phases has no other structure of this formula, so none was compared.", "r²SCAN puts the magnetic metals Cr, Fe and Co too low in energy beside many of their compounds, so one that has been made can seem unstable, most of all where that element is among its competing phases. In our tests, the formation energies of CoSb, Co₂P, Zr₂Co, HfCo₂, FeGe, FeSi and Cr₃Si lay about 0.1 to 0.2 eV per atom above measured ones, but those of Pt's alloys with Cr or Fe (CrPt₃, FePt, FePt₃ and Fe₃Pt) lay about as far below."], "caution": "Some of these results are doubtful; see the notes after them.", "structure": {"cell": {"a": 5.381, "b": 3.881, "c": 7.178, "beta": 111.03}, "sites": [["Sc", "2e", 0.207, 0.25, 0.4484], ["Sc", "2e", 0.227, 0.25, 0.9057], ["Co", "2e", 0.6431, 0.25, 0.2843], ["As", "2e", 0.6688, 0.25, 0.7895]], "relaxed_in": "r²SCAN", "before_relaxation": {"source": "a calculated one from the Alexandria database", "space_group": "P2_1/m", "cell": {"a": 5.395, "b": 3.883, "c": 7.209, "beta": 111.09}, "sites": [["Sc", "2e", 0.2079, 0.25, 0.4484], ["Sc", "2e", 0.2243, 0.25, 0.9049], ["Co", "2e", 0.6427, 0.25, 0.2837], ["As", "2e", 0.6687, 0.25, 0.791]]}}, "values": {"formation_energy_eV_per_atom": -0.807, "energy_above_hull_meV_per_atom": 137, "cohesive_energy_eV_per_atom": 4.72, "band_gap_eV": 0.0, "states_at_fermi_level_per_eV_per_atom": 0.27, "unenhanced_sommerfeld_coefficient_mJ_per_K2_per_mol_of_atoms": 0.64, "density_g_per_cm3": 5.31, "volume_Å3_per_atom": 17.49, "magnetic_order": "antiferromagnetic", "kind_of_order_is_decided_in_this_method": true, "net_moment_μB_per_formula_unit": 0.0, "dimensions_of_bonding": 3, "is_polar": false, "nearest_neighbours_Å": {"Co–As": 2.49, "Sc–Co": 2.61}, "neighbours": {"Sc1": "4 Co (2 at 2.64, 1 at 2.83 and 1 at 2.98 Å), 3 As (1 at 2.79 and 2 at 2.82 Å) and 7 Sc at 3.23 to 3.55 Å", "Sc2": "3 Co (2 at 2.61 and 1 at 2.83 Å), 4 As (1 at 2.79, 1 at 2.81 and 2 at 2.83 Å) and 5 Sc (1 at 3.24, 2 at 3.37 and 2 at 3.38 Å)", "Co": "2 As at 2.49 Å and 7 Sc at 2.61 to 2.98 Å", "As": "2 Co at 2.49 Å (102° apart) and 7 Sc at 2.79 to 2.83 Å"}, "shortest_distances_of_other_pairs_Å": {"Co–Co": 3.88}, "lowest_mixture_of_other_formulas": [{"formula": "ScAs", "space_group": "Fm-3m", "share_of_atoms": 0.5, "formation_energy_eV_per_atom": -1.593, "structure_is_from": "the Materials Project"}, {"formula": "ScCo", "space_group": "Pm-3m", "share_of_atoms": 0.5, "formation_energy_eV_per_atom": -0.295, "structure_is_from": "the Materials Project"}], "energy_above_that_mixture_meV_per_atom": 137}, "notes_on_the_results": {"notes": ["Through its 3 As, Sc1 shares edges with 3 Sc, and corners with 12 Sc (Sc–As–Sc 71 to 157°). Through its 4 As, Sc2 shares edges with 5 Sc, and corners with 14 Sc (Sc–As–Sc 71 to 157°). That count leaves out Co.", "DFT often gives a metal weak moments that the real one lacks, so this one's may not be real.", "It has no gap, as the valence and conduction bands overlap, by at least 0.49 eV."]}, "run_times": {"relaxation_and_ground_state": ["The learned potential PET-OMat, first guess at the structure, which DFT may not use (8 atoms): 9 s on 4 vCPUs (AMD EPYC).", "r²SCAN single point, 6 runs (8 atoms): from 11 s (240 k-points, light settings) to 41 s (240 k-points, spin-polarised, light settings) on 4 vCPUs, summing to 2.9 min.", "r²SCAN single point, 9 runs (spin-polarised): from 11 s to 41 s (both of those: 16 atoms, 120 k-points, light settings) on 16 vCPUs, summing to 3.6 min.", "r²SCAN relaxation, 2 runs (spin-polarised): 26 s (8 atoms, 270 k-points, 6 steps) and 71 s (16 atoms, 336 k-points, 5 steps) on 16 vCPUs (AMD EPYC).", "r²SCAN single point (8 atoms, 240 k-points, spin-polarised, light settings): 5.6 min on 4 vCPUs (AMD EPYC).", "r²SCAN single point, 4 runs (16 atoms, 120 k-points, spin-polarised, light settings): 26 to 68 s each on 16 vCPUs, summing to 3.3 min.", "r²SCAN single point with band energies, 3 runs (16 atoms, 336 k-points, spin-polarised): from 39 s (bands at 24 k-points) to 58 s (bands at 234 k-points) on 16 vCPUs (AMD EPYC), summing to 2.4 min.", "Together these used 3.5 vCPU-hours."]}}